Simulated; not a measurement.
{"formula": "Nb2Zn", "space_group": "P4_2/mnm", "property": "plasma frequency and Fermi velocity", "method": {"name": "r²SCAN", "program": "The DFT code and BoltzTraP2 26.3.1", "known_error": "In our tests on 28 metals, its plasma frequencies missed the measured ones by 13% in the median and were mostly too high, most of all in the magnets Fe and FeSn, at 1.7 and 2.6 times the measured."}, "notes": ["BoltzTraP2 interpolated the bands from 728 irreducible k-points. The sums over the Fermi surface are at 300 K, without spin–orbit coupling. The plasma frequency is Drude's, unscreened. All electrons are taken to have one mean free path λ, which isn't calculated. Correlations that make electrons heavier are left out."], "values": {"plasma_frequency_eV": 2.48, "rms_fermi_velocity_1e5_m_per_s": 2.2, "resistivity_times_mean_free_path_1e-16_ohm_m2": 19.9, "lowest_plasma_frequency_eV": 2.22, "highest_plasma_frequency_eV": 2.94, "resistivity_times_mean_free_path_along_best_axis_1e-16_ohm_m2": 17.0, "resistivity_times_mean_free_path_along_worst_axis_1e-16_ohm_m2": 21.7}, "structure": {"cell": {"a": 9.796, "c": 5.163}, "sites": [["Nb", "4f", 0.3979, 0.3979, 0], ["Nb", "8i", 0.1299, 0.4633, 0], ["Nb", "8j", 0.183, 0.183, 0.2504], ["Zn", "2a", 0, 0, 0], ["Zn", "8i", 0.0672, 0.7452, 0]], "relaxed_in": "r²SCAN", "starting_structure": "a calculated one from the Alexandria database"}, "ground_state": {"method": "r²SCAN", "program": "dft", "energy_above_hull_meV_per_atom": 14, "magnetic_order": "none"}, "notes_on_the_results": {"notes": ["The plasma frequency is 2.22 eV in the ab plane and 2.94 along c, with a root mean square of 2.48. On their own k-mesh, these sums have 0.81 states per eV and atom at the Fermi level.", "The resistivity times λ is 21.7 × 10⁻¹⁶ Ω m² in the ab plane and 17.0 along c, with a harmonic mean of 19.9."]}, "run_times": {"this_property": ["r²SCAN single point with band energies, 10 runs (30 atoms, 90 k-points): from 27 s (bands at 27 k-points) to 4.3 min (bands at 320 k-points) on 16 vCPUs (Intel Xeon), summing to 18 min.", "BoltzTraP2, band interpolation and Boltzmann transport, 5 runs (30 atoms): from 3 s (17 bands, 27 irreducible k-points) to 10 s (19 bands, 728 irreducible k-points) on 4 vCPUs (AMD EPYC), summing to 26 s.", "Together these used 4.8 vCPU-hours."]}}